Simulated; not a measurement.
{"formula": "Rb2NpSi3O9", "space_group": "P6_3/m", "property": "Mössbauer parameters", "of": {"nucleus": "237Np"}, "method": {"name": "r²SCAN", "program": "dft", "known_error": "In our tests its isomer shifts missed 6 measured ones by 6 mm/s on average, of a range of 92."}, "notes": ["The parameters are for atoms at rest. They are calculated with harder PAW data than usual. Velocities are for the γ ray of 59.54 keV. They are calculated without the U, on the structure and in the magnetic order that r²SCAN+U gave. The coupling is eQVzz, for the ground level's tabulated quadrupole moment Q of +3886 mb (Stone, IAEA, INDC(NDS)-0833, 2021).", "The isomer shift is against NpAl₂, from the density at the nucleus by a straight line that is fitted to the measured shifts of 6 sites. So few sites, of which only one is in a metal, make the known error itself unsure. The one of Np(VI) was missed by 16 mm/s when it was left out of the fit. We haven't compared this nucleus's calculated couplings with measured ones.", "Spin–orbit coupling is left out, which can move the gradients at and beside Np. In our tests it moved some heavy elements' by next to nothing, and Bi's in Bi₂Se₃ by over half.", "The gradients are those of the magnetic state, whose order, uneven filling of the orbitals or slight distortion can give a site a gradient or an asymmetry that the structure's symmetry forbids.", "The remaining notes are on the crystal's structure and ground state.", "The ground state's moments on neptunium are the spins alone, without the orbital moments that spin–orbit coupling brings. The real moments on neptunium, and their order, may be quite different, or they may vanish.", "With spin–orbit coupling a gap in r²SCAN+U is usually too narrow, so it needn't be nearer the real one than the gap without.", "r²SCAN+U can choose the wrong magnetic order, or give one to a crystal that really has none."], "caution": "The crystal's structure or ground state is in some doubt; see the notes after the results.", "values": {"sites": {"Np": {"isomer_shift_mm_per_s": -9, "quadrupole_coupling_mm_per_s": null}}}, "structure": {"cell": {"a": 7.226, "c": 10.529}, "sites": [["Rb", "4f", "1/3", "2/3", 0.0573], ["Np", "2b", 0, 0, 0], ["Si", "6h", 0.3966, 0.1328, 0.25], ["O", "6h", 0.4921, 0.3931, 0.25], ["O", "12i", 0.0293, 0.7603, 0.6207]], "relaxed_in": "r²SCAN+U (U = 1 eV on Np)", "starting_structure": "a guess, made by putting other elements into another crystal's structure, and relaxing or resizing it with learned potentials"}, "ground_state": {"method": "r²SCAN+U", "program": "dft", "energy_above_hull_meV_per_atom": 0, "magnetic_order": "antiferromagnetic", "kind_of_order_is_decided_in_this_method": false}, "notes_on_the_results": {"notes": ["At Np the calculation gives a quadrupole coupling eQVzz of +0.60 mm/s, from Vzz = +0.30 along c and η = 0, with Vzz in 10²¹ V/m².", "No quadrupole coupling is given as a value, since the f shell may be partly filled, and this calculation can't be relied on for which of its orbitals are filled.", "No hyperfine field is given, since at Np it usually comes mostly from the 5f electrons' orbital moment, which needs spin–orbit coupling.", "The remaining notes are on the crystal's structure and ground state.", "The magnetic order is undecided, since the lowest states are too close to rank with confidence.", "The gap depends on the order: in r²SCAN+U and on the same k-points, another state, with a net moment of 3.0 μB per formula unit, has a gap that is 0.22 eV narrower.", "The electrons with a U may settle in several states, and this is the lowest that a search found in this cell."]}, "run_times": {"this_property": ["r²SCAN single point, 2 runs (30 atoms, spin-polarised): 15 s (48 k-points) and 33 s (100 k-points) on 16 vCPUs.", "r²SCAN single point with electric field gradients (30 atoms, 100 k-points, spin-polarised, 800 eV cutoff): 72 s on 16 vCPUs (AMD EPYC).", "Together these used 32 vCPU-minutes."]}}